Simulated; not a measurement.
{"formula": "SrMnRuP2", "space_group": "I-4m2", "property": "Mössbauer parameters", "of": {"nucleus": "99Ru"}, "method": {"name": "r²SCAN", "program": "dft", "known_error": "In our tests its isomer shifts missed 11 measured ones by 0.06 mm/s on average, of a range of 1.9."}, "notes": ["The parameters are for atoms at rest. Velocities are for the γ ray of 89.4 keV. The coupling is eQVzz, for the excited level's tabulated quadrupole moment Q of +231 mb (Stone, IAEA, INDC(NDS)-0833, 2021).", "The hyperfine field rests on the calculated magnetic order, leaves out its orbital and dipolar parts, which can be as large, and isn't given as a value. In our tests on two oxides, with parallel spins, it was 0.9 and 2.9 times the measured one.", "The isomer shift is against Ru metal, from the density at the nucleus by a straight line that is fitted to the measured shifts of 11 sites. Four of those are complex ions, which we calculated in salts of our own choice. We haven't compared this nucleus's calculated couplings with measured ones.", "The gradients are those of the magnetic state, whose order, uneven filling of the orbitals or slight distortion can give a site a gradient or an asymmetry that the structure's symmetry forbids.", "The remaining notes are on the crystal's structure and ground state.", "r²SCAN can give a metal moments that are too large, or that the real one lacks, and can choose the wrong order."], "caution": "The crystal's structure or ground state is in some doubt; see the notes after the results.", "values": {"sites": {"Ru": {"isomer_shift_mm_per_s": -0.35, "quadrupole_coupling_mm_per_s": 0.29, "Vzz_1e21_V_per_m2": 3.77, "asymmetry": 0.33, "Vzz_axis": "along c", "contact_hyperfine_field_T": null}}}, "structure": {"cell": {"a": 3.921, "c": 11.912}, "sites": [["Sr", "2a", 0, 0, 0], ["Mn", "2c", 0, 0.5, 0.25], ["Ru", "2d", 0, 0.5, 0.75], ["P", "4e", 0, 0, 0.3573]], "relaxed_in": "r²SCAN", "starting_structure": "a calculated one from the Open Quantum Materials Database"}, "ground_state": {"method": "r²SCAN", "program": "dft", "energy_above_hull_meV_per_atom": 100, "magnetic_order": "antiferromagnetic", "kind_of_order_is_decided_in_this_method": false}, "notes_on_the_results": {"notes": ["At Ru the calculation gives a contact hyperfine field of size 0.1 T.", "By Löwdin's projections, Ru's d orbitals hold 7.48 electrons, and dxy + dx²−y² − (dxz + dyz)/2 − dz² is −0.11, with z along the axis of Vzz. These counts move charge from anions to cations, so they compare only between sites with like neighbours, and to about 0.03 electron. A positive imbalance makes Vzz more positive, but uneven p orbitals, which aren't counted, often outweigh it.", "The remaining notes are on the crystal's structure and ground state.", "The magnetic order is undecided, since the lowest states are too close to rank with confidence.", "In its magnetic order, a distortion strains the crystal by up to 0.5% and shifts atoms by up to 0.03 Å, which is averaged out in the structure that is given."]}, "run_times": {"this_property": ["r²SCAN single point with electric field gradients, 2 runs (10 atoms, spin-polarised): 73 s (1,120 k-points) and 2.3 min (2,304 k-points) on 16 vCPUs (AMD EPYC).", "r²SCAN single point (10 atoms, 800 k-points, spin-polarised): 70 s on 16 vCPUs (AMD EPYC).", "Together these used 75 vCPU-minutes."]}}